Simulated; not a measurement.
{"material": "amorphous As₃₁Ge₂₄Se₃₇Te₈", "nominal_atomic_percent": {"As": 31.0, "Ge": 24.0, "Se": 37.0, "Te": 8.0}, "how_its_cells_were_made": "A learned potential (a NEP) cooled 6 melts of about 100 atoms (starting temperature 1200 K) at 0.7 K/ps, under 0.3 GPa, and another, PET-MAD, annealed them. VASP, in r²SCAN+rVV10 without spin, then relaxed each glass's atoms and volume at 0 K. The melts were cooled under a load, which was chosen to bring six trial glasses near their measured densities. So fast a quench leaves more disorder than a real glass has, and the composition may really crystallise or unmix.", "cell": "Number 1 of 6. One cell's values scatter about the glass's.", "atoms_in_the_cell": {"As": 30, "Ge": 23, "Se": 36, "Te": 8}, "structure": {"method": "A learned potential's quench, last relaxed in r²SCAN+rVV10 by our DFT code.", "cubic_cell_side_angstrom": 13.967, "positions_angstrom": {"As": [[10.75, 4.94, 9.26], [9.76, 7.23, 8.92], [8.26, 7.6, 10.95], [1.34, 13.78, 12.34], [5.44, 4.32, 4.45], [11.98, 1.44, 11.56], [3.47, 10.54, 5.85], [7.85, 6.24, 7.62], [12.58, 11.53, 13.03], [9.07, 4.11, 6.29], [0.45, 2.0, 11.61], [10.97, 11.4, 9.63], [8.9, 10.93, 3.49], [10.36, 10.92, 1.4], [12.63, 5.8, 10.71], [0.2, 11.69, 1.01], [12.46, 4.89, 7.35], [6.03, 0.76, 9.31], [10.28, 5.24, 1.35], [11.06, 4.96, 5.29], [1.86, 13.16, 8.24], [3.77, 10.1, 1.94], [12.36, 13.53, 10.03], [6.25, 9.47, 13.4], [0.1, 12.11, 11.07], [13.68, 3.26, 0.18], [6.14, 9.29, 1.92], [0.53, 6.8, 9.34], [8.82, 3.38, 2.23], [4.25, 10.97, 13.6]], "Ge": [[4.81, 13.86, 4.55], [1.65, 4.74, 3.68], [7.93, 4.59, 4.21], [2.99, 7.83, 13.29], [8.35, 1.11, 12.67], [13.14, 0.84, 7.96], [9.93, 9.11, 12.08], [11.82, 13.87, 13.5], [4.48, 0.94, 12.94], [10.67, 13.06, 6.37], [6.23, 8.21, 8.0], [4.1, 0.11, 7.82], [13.93, 5.46, 12.93], [8.4, 7.87, 5.81], [12.47, 4.28, 2.1], [3.27, 7.13, 5.96], [1.94, 2.87, 1.31], [5.54, 3.02, 10.22], [0.6, 13.79, 6.09], [12.22, 8.07, 11.67], [10.91, 7.22, 3.74], [8.07, 3.54, 12.87], [5.4, 3.24, 6.72]], "Se": [[6.48, 13.81, 13.49], [13.0, 7.43, 13.87], [9.72, 0.38, 0.52], [2.42, 10.89, 8.03], [6.94, 9.4, 9.98], [3.81, 7.89, 8.16], [13.71, 6.08, 3.16], [7.2, 1.87, 7.51], [8.34, 6.95, 3.57], [3.45, 13.59, 11.24], [1.85, 8.74, 5.03], [4.47, 4.39, 8.59], [2.17, 5.9, 12.13], [3.12, 4.91, 1.79], [6.78, 9.57, 6.02], [13.17, 7.16, 7.37], [5.34, 6.7, 4.8], [5.29, 7.3, 13.03], [2.23, 5.0, 5.97], [9.55, 8.82, 0.47], [5.46, 12.54, 6.58], [9.54, 11.42, 11.59], [1.3, 2.4, 3.56], [6.85, 11.56, 2.39], [0.02, 8.98, 10.3], [4.34, 3.18, 12.29], [6.96, 4.26, 0.88], [3.61, 1.71, 6.07], [10.88, 1.36, 7.2], [7.4, 4.41, 10.76], [9.06, 0.68, 10.57], [10.3, 4.49, 13.02], [3.29, 0.92, 1.04], [2.64, 9.94, 12.23], [2.43, 8.16, 1.6], [10.62, 8.67, 5.73]], "Te": [[13.31, 0.12, 1.68], [11.73, 2.73, 4.08], [12.58, 10.24, 2.61], [9.54, 13.41, 4.04], [0.51, 2.89, 9.14], [2.43, 12.39, 4.3], [9.04, 11.84, 7.98], [12.9, 11.73, 6.57]]}}, "density": {"method": "The volume that VASP's r²SCAN+rVV10 gave after the learned potential's quench.", "known_error": "It was about 4% under the measured density in 32 chalcogenide glasses and films.", "g_per_cm3": 4.74}, "thermal_conductivity": {"method": "Calculated by the harmonic theory of Allen and Feldman, in r²SCAN+rVV10 without spin, by our plane-wave PAW DFT code. That relaxed the cell's atoms again at its volume, to 0.003 eV/Å, and found its force constants by perturbation theory, at 300 eV and Γ. They were interpolated to 4×4×4 wavevectors, with the long-ranged forces of the Born charges. A mode's diffusivity sums its couplings to the others by the heat flux, and we gave that sum's delta function a Gaussian's standard deviation of 0.43 meV, which is four spacings of the lower half of the modes. The modes have Bose–Einstein statistics, and the structure is frozen at every temperature. Anharmonicity, the long free paths of sound waves, any electrons' heat and a film's interfaces are left out.", "known_error": "It usually reads low, and it failed its check on changes. For about 35 chalcogenide glasses and films at room temperature, it gave a median of about 0.75 of the measured value, and 0.6 to 1.15 for eight in ten. Most bulk selenides read about 0.7, as did Ge₂Sb₂Te₅, the best-measured film, while one laboratory's films and two Te-rich glasses mostly read high. It followed the changes among bulk Ge–Ga–Se glasses, but among like tellurides it did worse than assuming none. Other temperatures are unchecked, and many such glasses soften or crystallise below 600 K.", "at_300_k_w_per_m_k": 0.154, "along_x_y_and_z_at_300_k_w_per_m_k": [0.164, 0.131, 0.166], "by_temperature_w_per_m_k": {"100 K": 0.137, "150 K": 0.146, "200 K": 0.15, "250 K": 0.152, "300 K": 0.154, "400 K": 0.155, "500 K": 0.155, "600 K": 0.156}}, "dielectric_response": {"method": "Perturbation theory in r²SCAN+rVV10 by our DFT code, on one shifted k-point, with the ions' part from the harmonic modes at Γ. One soft mode can dominate that part in a cell.", "known_error": "These weren't checked against measurements, and defect levels in a quenched cell's gap can inflate them. In 99 chalcogenide cells the electronic constant was a median 6% above that of a method in VASP, and the static one 9%. In this cell, the program warned that the k-points may be too few for this response.", "electronic_dielectric_constant": 11.1, "static_dielectric_constant": 16.0, "mean_born_charges_e": {"As": 0.45, "Ge": 2.11, "Se": -1.48, "Te": -1.11}}, "run_times": ["r²SCAN+rVV10 relaxation, perturbation theory with a field and Allen–Feldman sums in our DFT code (97 atoms): 934 s on 16 vCPUs (AMD EPYC)."]}